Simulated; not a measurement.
{"formula": "Sc2MgIr4Ga", "space_group": "P4/mmm", "property": "plasma frequency and Fermi velocity", "method": {"name": "r²SCAN", "program": "The DFT code and BoltzTraP2 26.3.1", "known_error": "In our tests on 28 metals, its plasma frequencies missed the measured ones by 13% in the median and were mostly too high, most of all in the magnets Fe and FeSn, at 1.7 and 2.6 times the measured."}, "notes": ["BoltzTraP2 interpolated the bands from 168 irreducible k-points. The sums over the Fermi surface are at 300 K, without spin–orbit coupling. The plasma frequency is Drude's, unscreened. All electrons are taken to have one mean free path λ, which isn't calculated. Correlations that make electrons heavier are left out."], "values": {"plasma_frequency_eV": 5.26, "rms_fermi_velocity_1e5_m_per_s": 7.31, "resistivity_times_mean_free_path_1e-16_ohm_m2": 13.7, "lowest_plasma_frequency_eV": 5.25, "highest_plasma_frequency_eV": 5.28, "resistivity_times_mean_free_path_along_best_axis_1e-16_ohm_m2": 13.4, "resistivity_times_mean_free_path_along_worst_axis_1e-16_ohm_m2": 13.9}, "structure": {"cell": {"a": 4.426, "c": 6.259}, "sites": [["Sc", "1a", 0, 0, 0], ["Sc", "1d", 0.5, 0.5, 0.5], ["Mg", "1b", 0, 0, 0.5], ["Ir", "4i", 0, 0.5, 0.245], ["Ga", "1c", 0.5, 0.5, 0]], "relaxed_in": "r²SCAN", "starting_structure": "a calculated one from the Open Quantum Materials Database"}, "ground_state": {"method": "r²SCAN", "program": "dft", "energy_above_hull_meV_per_atom": 4, "magnetic_order": "none"}, "notes_on_the_results": {"notes": ["The plasma frequency is 5.25 eV in the ab plane and 5.28 along c, with a root mean square of 5.26. On their own k-mesh, these sums have 0.30 states per eV and atom at the Fermi level.", "The resistivity times λ is 13.9 × 10⁻¹⁶ Ω m² in the ab plane and 13.4 along c, with a harmonic mean of 13.7."]}, "run_times": {"this_property": ["r²SCAN single point with band energies, 2 runs (8 atoms, 392 k-points): 12 s (bands at 72 k-points) and 16 s (bands at 168 k-points) on 4 vCPUs (AMD EPYC).", "r²SCAN single point with band energies (8 atoms, 392 k-points, bands at 320 k-points): 9 s on 16 vCPUs (AMD EPYC).", "BoltzTraP2, band interpolation and Boltzmann transport, 2 runs (8 atoms, 5 bands): 10 s (72 irreducible k-points) and 10 s (168 irreducible k-points) on 4 vCPUs (AMD EPYC).", "Together these used 5.6 vCPU-minutes."]}}